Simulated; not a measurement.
{"formula": "BaEu2ZnO5", "space_group": "Pnma", "property": "band gap", "method": {"name": "HSE06, without phonons or spin–orbit coupling", "program": "dft", "known_error": "We have no test on trivalent europium, whose empty 4f level may set the gap, and in our tests on three chalcogenides of divalent europium, whose gaps start from 4f levels, HSE06 was 1 to 1.5 eV narrower than the measured gap."}, "notes": ["HSE06 with spin–orbit coupling isn't set up here for magnets.", "Spin–orbit coupling, which is left out, splits a partly filled f shell, and may change this gap markedly.", "Coordinates of k are in the reciprocal axes of the conventional cell.", "The remaining notes are on the crystal's structure and ground state.", "r²SCAN puts Eu's filled 4f levels too high, which narrows the gap of a compound of divalent Eu or closes it, and its volume can be 5% too small. It also binds trivalent Eu too weakly, by about 0.6 eV for each Eu atom beyond its usual error, in our test against measurement.", "r²SCAN can choose the wrong magnetic order, or give one to a crystal that really has none."], "caution": "The crystal's structure or ground state is in some doubt; see the notes after the results.", "values": {"band_gap_eV": 2.96, "gap_type": "direct", "valence_top_at": "Γ", "conduction_bottom_at": "Γ", "least_direct_gap_eV": 2.96, "band_gap_with_spin_orbit_eV": null}, "structure": {"cell": {"a": 12.522, "b": 5.778, "c": 7.2}, "sites": [["Ba", "4c", 0.0998, 0.25, 0.073], ["Eu", "4c", 0.2092, 0.25, 0.6166], ["Eu", "4c", 0.4263, 0.25, 0.895], ["Zn", "4c", 0.3506, 0.25, 0.3052], ["O", "4c", 0.4017, 0.25, 0.5651], ["O", "8d", 0.0655, 0.5052, 0.6688], ["O", "8d", 0.2253, 0.004, 0.353]], "relaxed_in": "r²SCAN", "starting_structure": "a measured one from the Crystallography Open Database"}, "ground_state": {"method": "r²SCAN", "program": "dft", "energy_above_hull_meV_per_atom": 1, "band_gap_eV": 0.25, "magnetic_order": "ferromagnetic"}, "notes_on_the_results": {"notes": ["Both edges belong to the majority spin.", "The conduction bands are as low at the zone-boundary point k = (0, 0.5, 0), to within 0.01 eV.", "The remaining notes are on the crystal's structure and ground state.", "Its Eu has a moment of about 6 μB, which marks it as trivalent, or nearly so. The real trivalent ion has no moment in its ground state, since its orbital moment, which is left out here, cancels its spin. r²SCAN also puts its one empty majority-spin 4f level at or just above the Fermi level, which closes any real gap or makes it far too narrow."]}, "run_times": {"this_property": ["HSE06 single point with band energies (36 atoms, 18 k-points, bands at 8 k-points, spin-polarised): 93 s on 32 vCPUs (AMD EPYC)."]}}